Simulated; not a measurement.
{"formula": "Ba2Cu2US5", "space_group": "C2/m", "property": "relaxed structure and formation energy", "method": {"name": "r²SCAN", "program": "dft", "known_error": "On compounds of Pa to Cm in our tests, with or without rVV10, it missed over 50 measured formation enthalpies by 0.07 to 0.08 eV per atom and 147 volumes by 2.2% on average."}, "notes": ["A learned potential took the relaxation's first steps, and DFT finished it. No distortion of lower symmetry was looked for, except any that an order of spins or orbitals brings, so the crystal may be unstable against one.", "The hull is built from a list of measured and predicted phases of these elements, in the same method. Most of those were relaxed by a learned potential and then loosely by DFT, which in a few left the potential's cell as it was.", "In our tests the cohesive energies of 22 transition metals missed by 0.4 eV per atom on average, and a compound carries its elements' errors in proportion.", "In our tests the cohesive energies of Th to Cm missed by up to 1 eV per atom.", "A label such as S1 counts that element's sites, in the structure's order.", "The formation energy is relative to bcc Ba, fcc Cu, α-U and orthorhombic S₈.", "Our list of phases has no other structure of this formula, so none was compared.", "A partly filled 5f shell has several states in r²SCAN, and a calculation can end in one that is up to 0.1 eV per atom above the lowest, with another gap and another ranking of the magnetic orders.", "The moments on uranium are the spins alone, without the orbital moment, which opposes the spin and is usually as large or larger. The real moments on uranium, and their order, may be quite different, or they may vanish.", "Uranium has no stable isotope, so this crystal is radioactive.", "r²SCAN can choose the wrong magnetic order, or give one to a crystal that really has none."], "caution": "Some of these results are doubtful; see the notes after them.", "structure": {"cell": {"a": 13.632, "b": 4.087, "c": 9.367, "beta": 115.99}, "sites": [["Ba", "4i", 0.1765, 0, 0.6991], ["Cu", "4i", 0.4474, 0, 0.7022], ["U", "2a", 0, 0, 0], ["S", "2d", 0, 0.5, 0.5], ["S", "4i", 0.1433, 0, 0.3071], ["S", "4i", 0.3888, 0, 0.0653]], "relaxed_in": "r²SCAN", "before_relaxation": {"source": "a calculated one from the Materials Project", "space_group": "C2/m", "cell": {"a": 13.666, "b": 4.092, "c": 9.374, "beta": 115.91}, "sites": [["Ba", "4i", 0.1767, 0, 0.7005], ["Cu", "4i", 0.4474, 0, 0.7018], ["U", "2a", 0, 0, 0], ["S", "2d", 0, 0.5, 0.5], ["S", "4i", 0.1428, 0, 0.3065], ["S", "4i", 0.3895, 0, 0.065]]}}, "values": {"formation_energy_eV_per_atom": -1.71, "energy_above_hull_meV_per_atom": 0, "cohesive_energy_eV_per_atom": 4.92, "band_gap_eV": 0.54, "gap_is_direct": false, "least_direct_gap_eV": 0.66, "density_g_per_cm3": 5.66, "volume_Å3_per_atom": 23.46, "magnetic_order": "ferromagnetic", "kind_of_order_is_decided_in_this_method": false, "net_moment_μB_per_formula_unit": 2.0, "dimensions_of_bonding": 3, "is_polar": false, "nearest_neighbours_Å": {"Cu–S": 2.3, "U–S": 2.68, "Ba–S": 3.08}, "neighbours": {"Ba": "8 S at 3.08 to 3.50 Å", "Cu": "4 S (1 at 2.30, 1 at 2.34 and 2 at 2.37 Å) and 2 U at 3.27 Å [CuS₄ tetrahedron, angles 105 to 119°]", "U": "6 S (2 at 2.68 and 4 at 2.77 Å) and 4 Cu at 3.27 Å [US₆ octahedron, angles 85 to 95°]", "S1": "2 Cu at 2.30 Å (180° apart) and 4 Ba at 3.08 Å", "S2": "2 Cu at 2.37 Å (119° apart), 1 U at 2.68 Å and 3 Ba (2 at 3.22 and 1 at 3.50 Å)", "S3": "1 Cu at 2.34 Å, 2 U at 2.77 Å and 3 Ba (1 at 3.38 and 2 at 3.40 Å)"}, "shortest_distances_of_other_pairs_Å": {"Ba–Cu": 3.68}, "lowest_mixture_of_other_formulas": [{"formula": "Ba2Cu4US6", "space_group": "P2_1/c", "share_of_atoms": 0.65, "formation_energy_eV_per_atom": -1.365, "structure_is_by_analogy": true}, {"formula": "Ba2US4", "space_group": "Pbam", "share_of_atoms": 0.35, "formation_energy_eV_per_atom": -2.23, "structure_is_from": "Alexandria"}], "energy_above_that_mixture_meV_per_atom": -42}, "notes_on_the_results": {"notes": ["Another state ties with parallel spins, which are shown by convention.", "Through its 8 S, Ba shares faces with 2 Ba, edges with 5 Ba, 5 Cu and 3 U, and corners with 2 Ba, 3 Cu and 3 U. Through its 4 S, Cu shares edges with 5 Ba and 2 U, and corners with 3 Ba and 3 Cu (Cu–S–Cu 119 to 180°). Through its 6 S, U shares edges with 6 Ba, 4 Cu and 2 U, and corners with 6 Ba.", "The relaxed crystal is itself among the listed phases, one from the Materials Project, and the Materials Project or the COD lists a sample in its space group.", "The magnetic order is undecided, since the lowest states are too close to rank with confidence.", "The magnetic order is in doubt, since the runs that ranked the orders may have filled the orbitals differently.", "The band gap is indirect, from Γ to the zone-boundary point k = (0.5, 0.5, 0). Both edges of the gap belong to the majority spin. The least direct gap within one spin lies at the zone-boundary point k = (0, 0, 0.5). r²SCAN puts the filled 5f levels of uranium too high and the empty ones too low, so the real gap may be much wider than r²SCAN's. Here k is in the reciprocal axes of the conventional cell.", "Its bands and formation energy have no values with spin–orbit coupling, since the further runs for that didn't find the crystal's gap again, even without the coupling. In r²SCAN their gaps are 0.46 eV with it and none without it, on their own k-mesh."]}, "run_times": {"relaxation_and_ground_state": ["r²SCAN single point, 6 runs (10 atoms): from 26 s (108 k-points, light settings) to 4.2 min (108 k-points, spin-polarised, light settings) on 4 vCPUs (AMD EPYC), summing to 13 min.", "r²SCAN single point, 14 runs (spin-polarised): from 21 s (10 atoms, 160 k-points, light settings) to 8.8 min (20 atoms, 96 k-points) on 16 vCPUs (AMD EPYC), summing to 36 min.", "r²SCAN single point, 2 runs (40 atoms, 54 k-points, spin-polarised): 8.3 to 9.3 min each on 32 vCPUs (AMD EPYC).", "r²SCAN relaxation, 4 runs (spin-polarised): from 99 s (10 atoms, 189 k-points, 6 steps) to 8.7 min (40 atoms, 24 k-points, 6 steps) on 16 vCPUs (AMD EPYC), summing to 18 min.", "r²SCAN relaxation, 2 runs (spin-polarised, 6 steps): 13 min (20 atoms, 96 k-points) and 26 min (40 atoms, 24 k-points) on 32 vCPUs (AMD EPYC).", "r²SCAN single point with band energies, 3 runs (10 atoms, 189 k-points, spin-polarised): from 31 s (bands at 15 k-points) to 49 s (bands at 43 k-points) on 16 vCPUs (AMD EPYC), summing to 2.1 min.", "r²SCAN single point with band energies (10 atoms, 54 k-points, bands at 16 k-points, spin-polarised): 64 s on 4 vCPUs (AMD EPYC).", "r²SCAN+SOC single point with band energies, 2 runs (10 atoms, 54 k-points): 3.6 min (bands at 16 k-points) and 5.5 min (with a search for the band edges over many further k-points) on 16 vCPUs (AMD EPYC).", "Together these used 49 vCPU-hours."]}}